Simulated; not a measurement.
{"title": "First ligand exchange, on α-cristobalite SiO₂(101) with 4.9 single silanols per nm²: SiMe₂(NMe₂)₂ binds at O–H and loses Me as CH₄", "sort": "first ligand exchange", "process": "Steps of this sort occur in an inhibitor's adsorption for area-selective deposition. These molecules and this surface are one of many combinations that were calculated for comparison, and need not be a working process.", "equation": "O–H* + SiMe₂(NMe₂)₂ → O–SiMe(NMe₂)₂* + CH₄", "notation": "A star marks what is bound to the surface. Me is methyl and NMe₂ is dimethylamido.", "surface": "α-cristobalite SiO₂(101) with 4.9 single silanols per nm²", "molecules": ["SiMe₂(NMe₂)₂, bis(dimethylamino)dimethylsilane", "CH₄, methane"], "series": [{"series": "on several surfaces: SiMe₂(NMe₂)₂ binds at X–H and loses Me as CH₄", "what_changes": "the surface", "here": "α-cristobalite SiO₂(101) with 4.9 single silanols per nm²"}, {"series": "on α-cristobalite SiO₂(101) with 4.9 single silanols per nm²: Si(NMe₂)₂L₂ binds at O–H and loses L as HL", "what_changes": "the ligand L", "here": "Me"}, {"series": "on α-cristobalite SiO₂(101) with 4.9 single silanols per nm²: a precursor of Si binds at O–H and loses Me as CH₄", "what_changes": "the rest of the precursor", "here": "SiMe₂(NMe₂)₂"}, {"series": "on α-cristobalite SiO₂(101) with 4.9 single silanols per nm²: SiMe₂(NMe₂)₂ binds at O–H and loses L as HL", "what_changes": "which ligand L reacts", "here": "Me"}], "method": {"slab": "The slab was cut from the bulk crystal, with two sheets of tetrahedra. Its lowest layers are held at the bulk's places, and their cut bonds are capped with H. Its top was annealed with the learned potential PET-MAD-S 1.6, and r²SCAN+rVV10 then chose among several forms. The cell has r²SCAN+rVV10's own lattice constants. For this record DFT relaxed all but the 40 held atoms of the slab's 112 (Si₃₂H₁₆O₆₄), in a periodic cell of 12.86 by 12.86 Å at 99° (1.63 nm²) that is 27.5 Å high.", "dft": "Plane-wave PAW DFT in our DFT code, with a cutoff of 540 eV (around which the plane waves fade out), the Γ point alone, Gaussian smearing of 0.01 eV and a dipole correction. Each gas is one molecule in a box, at the same cutoff. Structures were converged on r²SCAN+rVV10's own forces, to 0.03 eV/Å unless a doubt says otherwise, by our optimiser, in which a learned potential only chooses the next point. Each energy is then a single point with a search for lower electronic states, magnetic ones included. The values in HSE06-D3(BJ), rev-vdW-DF2, RPBE and ωB97M-V are such single points on r²SCAN+rVV10's structures, and not those methods' own minima or saddles. RPBE has no dispersion term, so can put a state that dispersion binds, as it does a large adsorbed molecule, far too high.", "search": "Paths were searched with the potential PET-MAD (PET-MAD-S 1.6, learned from r²SCAN without spin), with D3(BJ) added. From 8 choices of reacting atoms it relaxed 224 poses with the bonds half made, tried to climb from 32 of them to saddles, and drove the bonds from 20 other starts, and found 44 paths, repeats included. The choices were of these sorts: at an OH bonded to one Si, with that group's own hydrogen; at an OH bonded to one Si, whose proton is passed on by an OH bonded to one Si. A second learned potential made 189 further searches for saddles and relaxed 200 poses of the adsorbed gas. The path that is given began as the second potential's proposal. 9 of the lowest paths were then tried in DFT. The record gives one that runs downhill from the gas if there is one, and otherwise the lowest, preferring those without side reactions. Each saddle has a negative curvature in DFT, and was followed down on both sides. A lower path, or another reaction altogether, may exist. Any barrier between the gas and the path's start wasn't searched for in DFT.", "clusters": "A value “on a cluster” is the slab's in ωB97M-V, plus the named method's less ωB97M-V's on C6H22N2OSi2, which is cut from each structure around the reacting atoms, with H on its 3 cut bonds. A gas is its own cluster. Those runs are our DFT code's, all-electron and scalar-relativistic, with the functionals in x2c-TZVPPall with added diffuse functions, and with no counterpoise correction. CCSD(T) is on restricted Hartree–Fock orbitals, with a frozen core and frozen natural orbitals, in x2c-TZVPPall, and MP2 adds the step to x2c-QZVPPall with diffuse functions, without extrapolating. Whatever the cluster leaves out, such as most of a molecule's binding by dispersion, stays the hybrid's. As a test of the cut, the change from r²SCAN+rVV10 to ωB97M-V in the barrier differs by 0.02 eV between cluster and slab, or 1% of that value.", "zero_point_terms": "They are harmonic, from the vibrations of 14 atoms at and around the reacting bonds, with all the others held. Each is for r²SCAN+rVV10's own states, and needn't suit a method whose value is between others. None is given for a value whose free molecule isn't wholly among those atoms.", "warnings": "The optimiser's points go through the program's interface for dynamics, which can warn of a trajectory's energy whenever the search jumps to an unrelated structure. A real change of electronic state at a given structure shows against its single point, and is then listed as a doubt."}, "known_errors": ["This sort of step missed our check against measurements. Against 4 measured apparent activation energies, of silanes with silica's OH and of water with Al–CH₃, with zero-point terms added, r²SCAN+rVV10 was off by 0.27 eV on average (31% of their mean size), and too low in 2. On the same structures the error was 0.26 eV (30%) in HSE06-D3(BJ), 0.28 eV (33%) in rev-vdW-DF2, 0.48 eV (56%) in RPBE. Of 5 differences over 0.3 eV between those cases, r²SCAN+rVV10 had the right sign in 3, and was off by 0.45 eV (55%) on average. One reference was measured in supercritical CO₂, and one is our slope through two measured rates. No barrier of a metal precursor, or on a nitride, was checked. As a rough test of energies, one molecule's ligand exchanges in r²SCAN+rVV10 released this share of a whole cycle's measured heat, which includes the film's condensation: 72% for Al₂O₃.", "In 97 random steps of this kind, searched with one potential, a second search with twice the tries found a path more than 0.1 eV lower, or one with no barrier, in 16, where barriers averaged 0.9 eV. Three slower ones hadn't ended, and neither search can find a mechanism that wasn't among its routes.", "On our structures, mostly of non-metals, VASP's single points repeated 133 of r²SCAN+rVV10's barriers to 0.008 eV on average (1% of their mean size), and 159 reaction energies to 0.012 eV (1%). A finer k-mesh moved such values by under 0.01 eV on average (under 1%), and by 0.17 eV at most.", "Energies are electronic ones, extrapolated to no smearing, with no zero-point, thermal or entropy terms and no spin–orbit coupling. They hold for this slab and coverage, and the slab's size wasn't varied for this case."], "reacting_bonds": {"site_and_mechanism": "at an OH bonded to one Si, with that group's own hydrogen", "bonds_to_form": ["H102–C114", "Si113–O98"], "bonds_to_break": ["O98–H102", "Si113–C114"]}, "outcome": "One saddle was found on the path.", "values": [{"quantity": "barrier", "definition": "The energy of the saddle less that of the adsorbed complex. The path itself starts 0.10 eV above the latter, and no barrier between those two was calculated.", "eV": {"r²SCAN+rVV10": 2.03, "CCSD(T) on a cluster": 2.14, "HSE06-D3(BJ)": 2.13, "rev-vdW-DF2": 1.93, "RPBE": 2.13, "ωB97M-V": 2.04}, "agreement": "The slab's 4 methods with dispersion span 0.20 eV, or 10% of r²SCAN+rVV10's value.", "zero_point_term_to_add_eV": {"r²SCAN+rVV10": -0.04}}, {"quantity": "saddle's energy from the gas", "definition": "The energy of the saddle less that of the reactants apart. It's negative where the saddle lies below the gas's level.", "eV": {"r²SCAN+rVV10": 1.04, "CCSD(T) on a cluster": 1.18, "HSE06-D3(BJ)": 1.14, "rev-vdW-DF2": 1.02, "RPBE": 2.18, "ωB97M-V": 1.09}, "agreement": "The slab's 4 methods with dispersion agree on the sign, and span 0.12 eV, or 12% of r²SCAN+rVV10's value. RPBE, without dispersion, has the same sign as r²SCAN+rVV10."}, {"quantity": "reverse barrier", "definition": "The energy of the saddle less that of the path's end.", "eV": {"r²SCAN+rVV10": 3.18, "CCSD(T) on a cluster": 3.4, "HSE06-D3(BJ)": 3.28, "rev-vdW-DF2": 2.96, "RPBE": 2.93, "ωB97M-V": 3.26}, "agreement": "The slab's 4 methods with dispersion span 0.32 eV, or 10% of r²SCAN+rVV10's value.", "zero_point_term_to_add_eV": {"r²SCAN+rVV10": -0.04}}, {"quantity": "largest rise", "definition": "Each method's own largest rise from one state to a later one, between the reactants and the products, among the states that it calculated. In r²SCAN+rVV10 it's from the adsorbed complex to the saddle.", "eV": {"r²SCAN+rVV10": 2.03, "CCSD(T) on a cluster": 2.14, "HSE06-D3(BJ)": 2.13, "rev-vdW-DF2": 1.93, "RPBE": 2.18, "ωB97M-V": 2.04}, "agreement": "The slab's 4 methods with dispersion span 0.20 eV, or 10% of r²SCAN+rVV10's value.", "zero_point_term_to_add_eV": {"r²SCAN+rVV10": -0.04}}, {"quantity": "adsorption energy", "definition": "The energy of the adsorbed complex less that of the reactants apart. It's negative where the gas binds, before it reacts. Only places near the reacting sites were searched.", "eV": {"r²SCAN+rVV10": -0.98, "CCSD(T) on a cluster": -0.96, "HSE06-D3(BJ)": -0.99, "rev-vdW-DF2": -0.91, "RPBE": 0.05, "ωB97M-V": -0.95}, "agreement": "The slab's 4 methods with dispersion agree on the sign, and span 0.08 eV, or 8% of r²SCAN+rVV10's value. RPBE, without dispersion, has the opposite sign to r²SCAN+rVV10."}, {"quantity": "reaction energy", "definition": "The energy of the products apart less that of the reactants apart. It's negative where the step releases energy. The surface after was relaxed from this path's end, and may not be in its lowest form.", "eV": {"r²SCAN+rVV10": -1.97, "CCSD(T) on a cluster": -2.02, "HSE06-D3(BJ)": -1.96, "rev-vdW-DF2": -1.8, "RPBE": -0.9, "ωB97M-V": -1.98}, "agreement": "The slab's 4 methods with dispersion agree on the sign, and span 0.18 eV, or 9% of r²SCAN+rVV10's value. RPBE, without dispersion, has the same sign as r²SCAN+rVV10."}, {"quantity": "reaction energy to the lowest product found", "definition": "The same equation's energy, to the lowest product of a separate search over sites and conformers, which a learned potential proposed and DFT relaxed. No path to that product was calculated. This case's series take this value. Its route or site, before it relaxed: at an OH bonded to one Si, with that group's own hydrogen. In it O105 is bonded to Si81 and Si113; Si113 is bonded to O105, N132, N123 and C114.", "eV": {"r²SCAN+rVV10": -2.1, "HSE06-D3(BJ)": -2.09, "rev-vdW-DF2": -1.98, "RPBE": -1.22, "ωB97M-V": -2.07}, "agreement": "The slab's 4 methods with dispersion agree on the sign, and span 0.12 eV, or 6% of r²SCAN+rVV10's value. RPBE, without dispersion, has the same sign as r²SCAN+rVV10."}, {"quantity": "reaction energy before anything leaves", "definition": "The energy of the path's end less that of the reactants apart.", "eV": {"r²SCAN+rVV10": -2.14, "CCSD(T) on a cluster": -2.22, "HSE06-D3(BJ)": -2.14, "rev-vdW-DF2": -1.95, "RPBE": -0.74, "ωB97M-V": -2.17}, "agreement": "The slab's 4 methods with dispersion agree on the sign, and span 0.22 eV, or 10% of r²SCAN+rVV10's value. RPBE, without dispersion, has the same sign as r²SCAN+rVV10."}, {"quantity": "desorption energy of what leaves", "definition": "The energy of the products apart less that of the path's end. It includes the surface's relaxation afterwards, and no barrier to it was searched for.", "eV": {"r²SCAN+rVV10": 0.18, "CCSD(T) on a cluster": 0.19, "HSE06-D3(BJ)": 0.18, "rev-vdW-DF2": 0.15, "RPBE": -0.15, "ωB97M-V": 0.19}, "agreement": "The slab's 4 methods with dispersion agree on the sign, and span 0.04 eV, or 22% of r²SCAN+rVV10's value. RPBE, without dispersion, has the opposite sign to r²SCAN+rVV10.", "zero_point_term_to_add_eV": {"r²SCAN+rVV10": -0.04}}], "rate_constants": {"about": "log₁₀ of rates in s⁻¹ over one saddle at one site, by harmonic transition-state theory. Each takes its method's energies, and r²SCAN+rVV10's quantum vibrations of the atoms that the zero-point terms cover, with those under 50 cm⁻¹ raised to that. The spread is that of the methods with dispersion. It isn't the whole error, since tunnelling, other paths, anharmonic motion and the other atoms' entropy are left out. None is given where a barrier is too low for the theory, or from a molecule that the method binds by under 3kT. They haven't been checked against measurements, and aren't rates of growth or etching.", "tables": [{"of": "From the adsorbed complex over the saddle. The molecule can desorb instead, so this doesn't rank gases by how readily they react.", "rates": [{"celsius": 100, "log10_per_second": {"r²SCAN+rVV10": -14.1, "CCSD(T) on a cluster": -15.7, "HSE06-D3(BJ)": -15.5, "rev-vdW-DF2": -12.8, "RPBE": null, "ωB97M-V": -14.3}, "spread_in_decades": 2.9}, {"celsius": 200, "log10_per_second": {"r²SCAN+rVV10": -8.4, "CCSD(T) on a cluster": -9.6, "HSE06-D3(BJ)": -9.5, "rev-vdW-DF2": -7.3, "RPBE": null, "ωB97M-V": -8.5}, "spread_in_decades": 2.3}, {"celsius": 300, "log10_per_second": {"r²SCAN+rVV10": -4.6, "CCSD(T) on a cluster": -5.6, "HSE06-D3(BJ)": -5.5, "rev-vdW-DF2": -3.7, "RPBE": null, "ωB97M-V": -4.7}, "spread_in_decades": 1.9}, {"celsius": 400, "log10_per_second": {"r²SCAN+rVV10": -2.0, "CCSD(T) on a cluster": -2.8, "HSE06-D3(BJ)": -2.8, "rev-vdW-DF2": -1.2, "RPBE": null, "ωB97M-V": -2.1}, "spread_in_decades": 1.6}]}, {"of": "Backwards from the path's end over the saddle. The molecule can desorb instead, so this doesn't rank gases by how readily they react.", "rates": [{"celsius": 100, "log10_per_second": {"r²SCAN+rVV10": -30.9, "CCSD(T) on a cluster": -33.9, "HSE06-D3(BJ)": -32.3, "rev-vdW-DF2": -28.0, "RPBE": null, "ωB97M-V": -31.9}, "spread_in_decades": 5.9}, {"celsius": 200, "log10_per_second": {"r²SCAN+rVV10": -22.0, "CCSD(T) on a cluster": -24.4, "HSE06-D3(BJ)": -23.1, "rev-vdW-DF2": null, "RPBE": null, "ωB97M-V": -22.8}}, {"celsius": 300, "log10_per_second": {"r²SCAN+rVV10": null, "CCSD(T) on a cluster": -18.1, "HSE06-D3(BJ)": null, "rev-vdW-DF2": null, "RPBE": null, "ωB97M-V": null}}]}]}, "states": {"about": "All of these are r²SCAN+rVV10's, unless a key names another method. An atom's number is its place in the cell, and a bonded neighbour is any atom within about 1.3 times the sum of the covalent radii, which at a saddle can be a mere contact. Energies count from the surface before the step, with any arriving gas far away. An imaginary wavenumber is from DFT's curvature along a direction that the optimiser's model gave, so its size is a lower limit. Stiff vibrations are the harmonic ones above 1300 cm⁻¹, of the atoms around the reacting bonds alone. A slab's gap and edges are those of the whole thin slab at its k-points, surface states and underside included, so they aren't the material's own. Where a molecule has no bound empty level, its LUMO is a state of its box. The dipole is the whole cell's, and is positive where its positive end is on top.", "in_order": [{"state": "the surface before the step", "is": "a minimum", "lengths_Å": {"O98–H102": 0.97}, "stiff_vibrations_per_cm": [3731], "bonded_neighbours_Å": {"O98": "H102 0.97, Si74 1.63", "H102": "O98 0.97"}, "bader_charges_e": {"O98": -1.46, "H102": 0.62}, "gap_eV": {"r²SCAN+rVV10": 6.72, "HSE06-D3(BJ)": 7.77}, "band_edges_from_the_vacuum_eV": {"r²SCAN+rVV10": {"highest_filled": -8.31, "lowest_empty": -1.59}, "HSE06-D3(BJ)": {"highest_filled": -9.17, "lowest_empty": -1.4}}, "dipole_e_Å": -0.08}, {"state": "the arriving gas", "is": "a molecule of SiC₆H₁₈N₂", "lengths_Å": {"Si113–C114": 1.87}, "bonded_neighbours_Å": {"Si113": "N123 1.72, N132 1.72, C114 1.87, C118 1.87", "C114": "H115 1.09, H117 1.09, H116 1.09, Si113 1.87"}, "bader_charges_e": {"Si113": 3.08, "C114": -0.73}, "homo_lumo_gap_eV": {"r²SCAN+rVV10": 4.71, "HSE06-D3(BJ)": 5.07}}, {"state": "the adsorbed complex", "is": "a minimum off the path, the lowest that was found with the gas whole, which may lie at another site", "energy_eV": -0.98, "lengths_Å": {"Si113–C114": 1.86, "N132–H102": 1.58, "Si113–H102": 2.66}, "bonded_neighbours_Å": {"H102": "O98 1.04", "Si113": "N123 1.71, N132 1.78, C114 1.86, C118 1.87", "C114": "H117 1.09, H115 1.09, H116 1.09, Si113 1.86", "N132": "C131 1.47, C133 1.47, Si113 1.78"}, "bader_charges_e": {"H102": 0.62, "Si113": 3.07, "C114": -0.77, "N132": -1.46, "sum over the atoms from the gas": 0.11}, "gap_eV": {"r²SCAN+rVV10": 4.08, "HSE06-D3(BJ)": 4.93}, "dipole_e_Å": 0.34}, {"state": "the path's start", "is": "a minimum", "energy_eV": -0.88, "lengths_Å": {"H102–C114": 3.16, "Si113–O98": 3.47, "O98–H102": 1.04, "Si113–C114": 1.86}}, {"state": "the saddle", "is": "a saddle", "energy_eV": 1.04, "lengths_Å": {"H102–C114": 1.15, "Si113–O98": 3.01, "O98–H102": 1.7, "Si113–C114": 2.34}, "angles_deg": {"O98–H102–C114": 156, "Si113–C114–H102": 59, "H102–O98–Si113": 39, "C114–Si113–O98": 61}, "imaginary_wavenumber_per_cm": 84, "bonded_neighbours_Å": {"O98": "Si74 1.57", "H102": "C114 1.15", "Si113": "N132 1.67, N123 1.69, C118 1.83, C114 2.34", "C114": "H115 1.09, H117 1.09, H116 1.10, H102 1.15, Si113 2.34"}, "bader_charges_e": {"O98": -1.58, "H102": 0.19, "Si113": 3.0, "C114": -0.35}, "gap_eV": {"r²SCAN+rVV10": 4.95, "HSE06-D3(BJ)": 5.57}, "dipole_e_Å": 1.18}, {"state": "the path's end", "is": "a minimum", "energy_eV": -2.14, "lengths_Å": {"H102–C114": 1.09, "Si113–O98": 1.65, "O98–H102": 5.27, "Si113–C114": 6.02}, "bonded_neighbours_Å": {"O98": "Si74 1.61, Si113 1.65", "H102": "C114 1.09", "Si113": "O98 1.65, N132 1.70, N123 1.75, C118 1.86", "C114": "H116 1.09, H115 1.09, H117 1.09, H102 1.09"}, "bader_charges_e": {"O98": -1.69, "H102": 0.0, "Si113": 3.18, "C114": 0.01}, "gap_eV": {"r²SCAN+rVV10": 4.29, "HSE06-D3(BJ)": 5.14}, "dipole_e_Å": 0.4}, {"state": "the surface after the step", "is": "a minimum", "lengths_Å": {"Si113–O98": 1.65}, "stiff_vibrations_per_cm": [1451, 1457, 3025, 3095, 3107], "bonded_neighbours_Å": {"O98": "Si74 1.61, Si113 1.65", "Si113": "O98 1.65, N132 1.69, N123 1.75, C118 1.86"}, "bader_charges_e": {"O98": -1.69, "Si113": 3.18}, "gap_eV": {"r²SCAN+rVV10": 4.32, "HSE06-D3(BJ)": 5.16}, "band_edges_from_the_vacuum_eV": {"r²SCAN+rVV10": {"highest_filled": -5.34, "lowest_empty": -1.03}, "HSE06-D3(BJ)": {"highest_filled": -6.03, "lowest_empty": -0.87}}, "dipole_e_Å": 0.43}, {"state": "the leaving gas", "is": "a molecule of CH₄", "lengths_Å": {"H102–C114": 1.09}, "bonded_neighbours_Å": {"H102": "C114 1.09", "C114": "H116 1.09, H102 1.09, H115 1.09, H117 1.09"}, "bader_charges_e": {"H102": -0.01, "C114": 0.02}, "homo_lumo_gap_eV": {"r²SCAN+rVV10": 9.74, "HSE06-D3(BJ)": 10.18}}]}, "structures": {"about": "Positions in Å of the reacting groups and the atoms that hold them, with the vacuum along +z. The slab is periodic in its plane, so two bonded atoms may be printed a cell apart. The minima and saddles are r²SCAN+rVV10's.", "the path's start": "Si74 1.18 10.64 12.36; O98 1.31 11.42 13.76; H102 1.07 10.88 14.62; Si113 0.12 11.22 17.02; C114 1.59 12.32 17.38; H115 2.30 11.88 18.07; H116 2.13 12.57 16.46; H117 1.24 13.25 17.82; C118 -1.20 12.15 16.09; H119 -1.53 13.03 16.65; H120 -2.08 11.56 15.85; H121 -0.77 12.49 15.14; C122 0.32 9.85 19.41; N123 -0.52 10.57 18.47; C124 -1.93 10.34 18.71; H125 0.17 8.77 19.35; H126 1.37 10.05 19.22; H127 0.10 10.16 20.44; H128 -2.21 9.28 18.60; H129 -2.55 10.92 18.02; H130 -2.20 10.64 19.73; C131 2.00 9.33 16.18; N132 0.73 10.00 15.88; C133 -0.27 9.02 15.43; H134 2.75 10.06 16.49; H135 2.37 8.82 15.28; H136 1.90 8.58 16.97; H137 -1.19 9.53 15.13; H138 -0.51 8.29 16.22; H139 0.11 8.47 14.57", "the saddle": "Si74 1.14 10.74 12.42; O98 1.14 11.60 13.75; H102 1.80 11.61 15.32; Si113 0.36 11.00 16.59; C114 2.44 12.00 16.19; H115 2.88 11.28 16.88; H116 3.24 12.31 15.51; H117 2.07 12.89 16.70; C118 -0.88 12.19 15.95; H119 -0.51 13.21 16.03; H120 -1.82 12.12 16.51; H121 -1.06 11.99 14.89; C122 1.10 10.01 19.06; N123 0.56 11.10 18.27; C124 0.63 12.38 18.96; H125 0.63 10.00 20.05; H126 0.90 9.05 18.58; H127 2.19 10.11 19.21; H128 0.09 12.32 19.91; H129 0.17 13.16 18.36; H130 1.67 12.67 19.17; C131 1.62 8.63 15.96; N132 0.41 9.43 16.03; C133 -0.65 8.94 15.14; H134 2.35 8.95 16.71; H135 2.09 8.71 14.97; H136 1.38 7.58 16.14; H137 -1.53 9.58 15.20; H138 -0.94 7.93 15.45; H139 -0.32 8.91 14.10", "the path's end": "Si74 1.20 10.61 12.36; O98 1.38 11.28 13.82; H102 4.60 15.33 14.78; Si113 1.25 10.86 15.41; C114 4.32 16.05 15.55; H115 4.84 15.82 16.48; H116 4.59 17.04 15.22; H117 3.24 16.01 15.71; C118 -0.28 11.71 16.04; H119 -0.18 12.79 15.89; H120 -0.45 11.53 17.10; H121 -1.17 11.39 15.49; C122 3.15 11.06 17.40; N123 2.74 11.51 16.07; C124 2.95 12.95 15.93; H125 2.64 11.61 18.20; H126 2.95 10.00 17.52; H127 4.23 11.22 17.52; H128 2.25 13.54 16.55; H129 2.87 13.23 14.88; H130 3.96 13.21 16.24; C131 2.37 8.34 15.57; N132 1.20 9.19 15.71; C133 0.02 8.46 16.11; H134 3.23 8.90 15.19; H135 2.18 7.52 14.88; H136 2.66 7.90 16.53; H137 -0.85 9.12 16.17; H138 0.16 8.00 17.10; H139 -0.21 7.66 15.40"}, "run_times": ["search for the step's paths with the learned potential PET-MAD and D3(BJ) (139 atoms): 3,700 s on 16 vCPUs (Intel Xeon).", "first guesses at the step's saddles with the learned potential PET-MAD and D3(BJ) (139 atoms): 554 s on 16 vCPUs (AMD EPYC).", "searches for saddles and their ends with a learned potential, and not DFT, 3 runs (139 atoms): 57 to 356 s each on one shared H100.", "turning groups about their bonds, with no energies: 2 s on 4 vCPUs (AMD EPYC).", "relaxations with a learned potential, and not DFT, 2 runs (134 to 139 atoms): 40 to 54 s each on one shared H100.", "checks of the proposed structures with the learned potential PET-MAD and D3(BJ), 2 runs (139 atoms): 40 to 388 s each on 8 vCPUs (AMD EPYC, Intel Xeon).", "r²SCAN+rVV10 relaxation in our DFT code, with the learned potential PET-MAD choosing the steps, 10 runs (112 to 139 atoms): 40 to 157 s each on 16 vCPUs (AMD EPYC, Intel Xeon).", "r²SCAN+rVV10 single point in our DFT code, with a search for lower electronic states, 13 runs (112 to 139 atoms): 43 to 115 s each on 16 vCPUs (AMD EPYC, Intel Xeon).", "r²SCAN+rVV10 relaxation of a molecule in our DFT code, with the learned potential PET-MAD choosing the steps, 3 runs (5 to 27 atoms): 15 to 38 s each on 8 vCPUs (AMD EPYC).", "r²SCAN+rVV10 single point of a molecule in our DFT code, with a search for lower electronic states, 3 runs (5 to 27 atoms): 17 to 40 s each on 8 vCPUs (AMD EPYC).", "r²SCAN+rVV10 search for saddles and their ends in our DFT code, with the learned potential PET-MAD choosing the steps (139 atoms): 1,947 s on 16 vCPUs (AMD EPYC).", "search for the lowest product with the learned potential PET-MAD and D3(BJ) (139 atoms): 694 s on 16 vCPUs (AMD EPYC).", "rev-vdW-DF2 single point in our DFT code, with a search for lower electronic states, 2 runs (112 to 134 atoms): 34 to 221 s each on 16 vCPUs (AMD EPYC, Intel Xeon).", "RPBE single point in our DFT code, with a search for lower electronic states, 2 runs (112 to 134 atoms): 29 to 41 s each on 16 vCPUs (AMD EPYC).", "HSE06-D3(BJ) single point in our DFT code, with a search for lower electronic states, 2 runs (112 to 134 atoms): 16 to 18 s each on one H200.", "ωB97M-V single point in our DFT code, with a search for lower electronic states, 2 runs (112 to 134 atoms): 27 to 29 s each on one H200.", "rev-vdW-DF2 single point of a molecule in our DFT code, with a search for lower electronic states, 2 runs (5 to 27 atoms): 21 to 29 s each on 8 vCPUs (AMD EPYC).", "RPBE single point of a molecule in our DFT code, with a search for lower electronic states, 2 runs (5 to 27 atoms): 13 to 18 s each on 8 vCPUs (AMD EPYC).", "HSE06-D3(BJ) single point of a molecule in our DFT code, with a search for lower electronic states (27 atoms): 12 s on one H200.", "ωB97M-V single point of a molecule in our DFT code, with a search for lower electronic states (27 atoms): 15 s on one H200.", "HSE06-D3(BJ) single point of a molecule in our DFT code, with a search for lower electronic states (5 atoms): 11 s on 8 vCPUs (AMD EPYC).", "ωB97M-V single point of a molecule in our DFT code, with a search for lower electronic states (5 atoms): 30 s on 8 vCPUs (AMD EPYC).", "rev-vdW-DF2 single points on 4 structures in our DFT code, with a search for lower electronic states (139 atoms): 282 s on 16 vCPUs (AMD EPYC).", "RPBE single points on 4 structures in our DFT code, with a search for lower electronic states (139 atoms): 140 s on 16 vCPUs (AMD EPYC).", "HSE06-D3(BJ) single points on 4 structures in our DFT code, with a search for lower electronic states (139 atoms): 62 s on one H200.", "ωB97M-V single points on 4 structures in our DFT code, with a search for lower electronic states (139 atoms): 116 s on one H200.", "r²SCAN+rVV10 force constants by finite differences in our DFT code, 5 runs (112 to 139 atoms): 118 to 1,029 s each on 16 vCPUs (AMD EPYC).", "r²SCAN+rVV10 force constants by finite differences in our DFT code, 2 runs (5 to 27 atoms): 101 to 782 s each on 8 vCPUs (AMD EPYC).", "single points of a molecule or a capped cluster in HSE06-D3(BJ), ωB97M-V, r²SCAN+rVV10, in a triple-zeta basis, in our DFT code, 7 runs (5 to 33 atoms): 4 to 49 s each on 8 vCPUs (AMD EPYC).", "CCSD(T) of a molecule or a capped cluster in a triple-zeta basis, with MP2 in a quadruple-zeta one, in our DFT code, 2 runs (5 to 6 atoms): 5 to 8 s each on 8 vCPUs (AMD EPYC).", "CCSD(T) of a molecule or a capped cluster in a triple-zeta basis, with MP2 in a quadruple-zeta one, in our DFT code (27 atoms): 253 s on 16 vCPUs (AMD EPYC).", "CCSD(T) of a molecule or a capped cluster in a triple-zeta basis, with MP2 in a quadruple-zeta one, in our DFT code, 4 runs (28 to 33 atoms): 147 to 274 s each on 32 vCPUs (AMD EPYC, Intel Xeon)."]}